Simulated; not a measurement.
{"formula": "MgSnO3", "space_group": "R-3", "property": "infrared spectrum", "method": {"name": "r²SCAN, from the harmonic vibrations at Γ and the Born charges", "program": "dft", "known_error": "In our tests of r²SCAN on 200 measured infrared and Raman lines of 41 crystals, half of the frequencies were within 1.6% and nine in ten within 7%, soft ones worst, but no intensity was compared with a measurement."}, "notes": ["By symmetry, the optical modes are 5Ag + 5Eg, seen in Raman spectra alone; and 4Au + 4Eu, seen in infrared spectra alone.", "Only a few kinds of bond are examined in naming a mode's motion, so it may also stretch others.", "The lines are at their harmonic, transverse frequencies. Stability away from Γ wasn't calculated. Intensities are areas, averaged over directions and for a mole of the formula as it's written. A relative one has the largest as 100, and is null where symmetry forbids the line. Brackets give the direction of the field that is absorbed. Only the main shares of the kinetic energy are given.", "The values leave out spin–orbit coupling.", "The remaining notes are on the crystal's structure and ground state.", "The gap in r²SCAN is typically 20 to 30% too narrow, by our tests."], "caution": "Some of these results are doubtful; see the notes after them.", "structure": {"cell": {"a": 5.265, "c": 14.102}, "sites": [["Mg", "6c", 0, 0, 0.1435], ["Sn", "6c", 0, 0, 0.3523], ["O", "18f", 0.0056, 0.3031, 0.2512]], "relaxed_in": "r²SCAN", "starting_structure": "a calculated one from the Materials Project"}, "values": {"infrared_active_lines": 8, "strongest_line_cm-1": 344, "its_intensity_km_per_mol": 947, "total_intensity_km_per_mol": 3223, "highest_polar_longitudinal_frequency_cm-1": 693, "lines": [{"frequency_cm-1": 160, "symmetry": "Ag", "relative_intensity": null, "raman_active": true, "kinetic_energy": "Sn 92%"}, {"frequency_cm-1": 251, "symmetry": "Eg", "relative_intensity": null, "raman_active": true, "kinetic_energy": "Sn 85%"}, {"frequency_cm-1": 257, "symmetry": "Eu (⊥ c)", "relative_intensity": 1, "raman_active": false, "kinetic_energy": "Mg 58%, Sn 26%, O 16%"}, {"frequency_cm-1": 279, "symmetry": "Eg", "relative_intensity": null, "raman_active": true, "kinetic_energy": "O 83%"}, {"frequency_cm-1": 295, "symmetry": "Au (∥ c)", "relative_intensity": 55, "raman_active": false, "kinetic_energy": "O 69%, Mg 29%", "motion": "stretches Mg–O"}, {"frequency_cm-1": 297, "symmetry": "Ag", "relative_intensity": null, "raman_active": true, "kinetic_energy": "Mg 94%", "motion": "stretches Mg–O"}, {"frequency_cm-1": 344, "symmetry": "Eu (⊥ c)", "relative_intensity": 100, "raman_active": false, "kinetic_energy": "O 74%, Mg 24%", "motion": "stretches Mg–O"}, {"frequency_cm-1": 345, "symmetry": "Eg", "relative_intensity": null, "raman_active": true, "kinetic_energy": "Mg 71%, O 23%"}, {"frequency_cm-1": 375, "symmetry": "Au (∥ c)", "relative_intensity": 1, "raman_active": false, "kinetic_energy": "Mg 58%, Sn 23%, O 19%"}, {"frequency_cm-1": 399, "symmetry": "Ag", "relative_intensity": null, "raman_active": true, "kinetic_energy": "O 99%"}, {"frequency_cm-1": 438, "symmetry": "Eg", "relative_intensity": null, "raman_active": true, "kinetic_energy": "O 88%", "motion": "stretches Sn–O"}, {"frequency_cm-1": 475, "symmetry": "Eu (⊥ c)", "relative_intensity": 93, "raman_active": false, "kinetic_energy": "O 90%", "motion": "stretches Sn–O and Mg–O"}, {"frequency_cm-1": 490, "symmetry": "Au (∥ c)", "relative_intensity": 45, "raman_active": false, "kinetic_energy": "O 89%", "motion": "stretches Sn–O and Mg–O"}, {"frequency_cm-1": 541, "symmetry": "Eu (⊥ c)", "relative_intensity": 42, "raman_active": false, "kinetic_energy": "O 95%", "motion": "stretches Sn–O"}, {"frequency_cm-1": 553, "symmetry": "Ag", "relative_intensity": null, "raman_active": true, "kinetic_energy": "O 97%", "motion": "stretches Sn–O"}, {"frequency_cm-1": 613, "symmetry": "Au (∥ c)", "relative_intensity": 2, "raman_active": false, "kinetic_energy": "O 99%", "motion": "stretches Sn–O"}, {"frequency_cm-1": 633, "symmetry": "Eg", "relative_intensity": null, "raman_active": true, "kinetic_energy": "O 96%", "motion": "stretches Sn–O and Mg–O"}, {"frequency_cm-1": 640, "symmetry": "Ag", "relative_intensity": null, "raman_active": true, "kinetic_energy": "O 99%", "motion": "stretches Sn–O and Mg–O"}]}, "ground_state": {"method": "r²SCAN", "program": "dft", "energy_above_hull_meV_per_atom": 9, "magnetic_order": "none"}, "notes_on_the_results": {"notes": ["The second strongest line, at 475 cm⁻¹, is 93% as strong as the strongest, so a small error could make them change places.", "The Born charges, as means over directions and each element's atoms, are 2.22 for Mg, 3.79 for Sn and −2.00 for O. A line's dipole needn't follow from the mean Born charges, since their principal values run from −2.36 to −1.55 for O."]}, "run_times": {"this_property": ["r²SCAN DFPT Γ-point phonons, permittivity and Born charges with their ground state (10 atoms, 98 k-points, further k-points of its own for the field's response): 9 s on 16 vCPUs (AMD EPYC)."]}}